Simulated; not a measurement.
{"formula": "Mg5AgZn4", "space_group": "P4/mmm", "property": "relaxed structure and formation energy", "method": {"name": "r²SCAN", "program": "dft", "known_error": "On alloys and other crystals with few anions or none in our tests, it missed measured formation enthalpies by 0.05 eV per atom and volumes by 1.5% on average. Its competing phases and elements may have used any of our builds. Put on one zero, their energies agreed within 0.13 meV per atom in nine of ten, but about one magnetic run in fifty ended in another state."}, "notes": ["A learned potential took the relaxation's first steps, and DFT finished it. No distortion of lower symmetry was looked for, except any that an order of spins or orbitals brings, so the crystal may be unstable against one.", "The hull is built from a list of measured and predicted phases of these elements, in the same method. Most of those were relaxed by a learned potential and then loosely by DFT, which in a few left the potential's cell as it was.", "In our tests the cohesive energies of 22 transition metals missed by 0.4 eV per atom on average, and a compound carries its elements' errors in proportion.", "The states at the Fermi level are averaged over about 0.1 eV.", "A label such as Mg1 counts that element's sites, in the structure's order.", "The formation energy is relative to hcp Mg, fcc Ag and hcp Zn.", "Our list of phases has no other structure of this formula, so none was compared."], "values": {"formation_energy_eV_per_atom": -0.099, "energy_above_hull_meV_per_atom": 52, "cohesive_energy_eV_per_atom": 1.83, "band_gap_eV": 0.0, "states_at_fermi_level_per_eV_per_atom": 0.28, "unenhanced_sommerfeld_coefficient_mJ_per_K2_per_mol_of_atoms": 0.66, "density_g_per_cm3": 4.66, "volume_Å3_per_atom": 17.5, "magnetic_order": "none", "dimensions_of_bonding": 3, "is_polar": false, "nearest_neighbours_Å": {"Mg–Zn": 2.82, "Mg–Ag": 2.85}, "neighbours": {"Mg1": "8 Zn at 2.82 Å and 6 Mg (2 at 3.18 and 4 at 3.30 Å)", "Mg2": "8 Zn at 2.83 Å and 6 Mg (1 at 3.18, 1 at 3.21 and 4 at 3.30 Å)", "Mg3": "4 Zn at 2.84 Å, 4 Ag at 2.85 Å and 6 Mg (1 at 3.21, 1 at 3.28 and 4 at 3.30 Å)", "Ag": "8 Mg at 2.85 Å, 2 Zn at 3.25 Å and 4 Ag at 3.30 Å", "Zn1": "8 Mg (4 at 2.82 and 4 at 2.83 Å) and 6 Zn (1 at 3.17, 1 at 3.19 and 4 at 3.30 Å)", "Zn2": "8 Mg (4 at 2.83 and 4 at 2.84 Å), 5 Zn (1 at 3.19 and 4 at 3.30 Å) and 1 Ag at 3.25 Å"}, "lowest_mixture_of_other_formulas": [{"formula": "MgZn2", "space_group": "P6_3/mmc", "share_of_atoms": 0.6, "formation_energy_eV_per_atom": -0.165, "structure_is_from": "the Materials Project"}, {"formula": "Mg26Ag7", "space_group": "Fm-3", "share_of_atoms": 0.275, "formation_energy_eV_per_atom": -0.117, "structure_is_from": "the Materials Project"}, {"formula": "Mg2Ag", "space_group": "Fd-3m", "share_of_atoms": 0.125, "formation_energy_eV_per_atom": -0.16, "structure_is_from": "Alexandria"}], "energy_above_that_mixture_meV_per_atom": 52}, "structure": {"cell": {"a": 3.302, "c": 16.051}, "sites": [["Mg", "1a", 0, 0, 0], ["Mg", "2g", 0, 0, 0.1981], ["Mg", "2g", 0, 0, 0.3979], ["Ag", "1d", 0.5, 0.5, 0.5], ["Zn", "2h", 0.5, 0.5, 0.0988], ["Zn", "2h", 0.5, 0.5, 0.2974]], "relaxed_in": "r²SCAN", "before_relaxation": {"source": "a calculated one from the Alexandria database", "space_group": "P4/mmm", "cell": {"a": 3.308, "c": 16.571}, "sites": [["Mg", "1a", 0, 0, 0], ["Mg", "2g", 0, 0, 0.1963], ["Mg", "2g", 0, 0, 0.397], ["Ag", "1d", 0.5, 0.5, 0.5], ["Zn", "2h", 0.5, 0.5, 0.0985], ["Zn", "2h", 0.5, 0.5, 0.2958]]}}, "notes_on_the_results": {"notes": ["No lower state came from starting with parallel spins."]}, "run_times": {"relaxation_and_ground_state": ["The learned potential PET-MAD, first guess at the structure, which DFT may not use (10 atoms): 11 s on 4 vCPUs (AMD EPYC).", "r²SCAN single point, 5 runs (10 atoms): from 10 s (50 k-points, spin-polarised) to 15 s (484 k-points) on 4 vCPUs (AMD EPYC), summing to 63 s.", "r²SCAN relaxation (10 atoms, 256 k-points, 8 steps): 10 s on 16 vCPUs (AMD EPYC).", "r²SCAN single point with band energies (10 atoms, 288 k-points, bands at 141 k-points): 7 s on 16 vCPUs (AMD EPYC).", "Together these used 9.5 vCPU-minutes."]}}